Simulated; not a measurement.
{"subject": "Diffusion of one Mo adatom on Cu(100) with Co in a quarter of its top layer", "series": ["Adatoms on Cu(100) with Co in a quarter of its top layer, in which the adatom changes", "Mo adatoms on Cu(100), with a solute in a quarter of its top layer, in which the solute changes"], "substrate": "The cell has Co₄Cu₇₆ and one adatom, in 10.08 × 10.08 Å at 90°, and is 22.6 Å high. It was cut from the fcc crystal (a = 3.564 Å in PBEsol), with close-packed rows along x, and its lowest 32 atoms are held. The added element's arrangement is a chosen model, p(2×2), and wasn't compared with others, such as mixed, clustered or misfitted ones. In PBEsol the slab's moments of over 0.3 μB are of both signs. The clean slab was relaxed in each semilocal method, also from one random shake, which found nothing lower by over 0.02 eV. No other reconstruction was tried, whatever the real face does.", "method": {"PBEsol": "Plane-wave PAW in the DFT code, with a cutoff of 420 eV (the middle of a smooth one), 3 × 3 k-points centred on Γ, Gaussian smearing of 0.15 eV extrapolated to zero, and a dipole correction. Spin is collinear, with a free moment. Each site and saddle is converged to 0.03 eV/Å on DFT's own forces, and each saddle's DFT curvature along its path is negative or nearly zero, unless a doubt says otherwise. Forces had an SCF tolerance of 1e-6 eV an atom, which is looser than the default. Each energy had the default, and the program's search for lower electronic states. In a magnetic slab that search keeps the order of the slab's moments.", "r²SCAN+rVV10": "Converged in the same way at its own lattice constant (-0.1%), with a cutoff of 510 eV. Its points began at PBEsol's, and it had no search of its own for other sites or paths.", "RPBE": "Converged in the same way at its own lattice constant (+3.1%), with a cutoff of 420 eV. Its points began at PBEsol's, and it had no search of its own for other sites or paths.", "search": "The learned potential PET-OMat-S v1.0.0, corrected to this case's 58 PBEsol points, proposed the structures. From 15 unlike places it found 2 sites and traced 2 paths between sites, and 6 exchanges with one surface atom, of which DFT followed the lowest if it came within about 0.6 eV of the hops. Every energy here is DFT's, but which sites a saddle joins, and the stability of each point in other directions, rest on that corrected potential.", "left_out": "The energies have no zero-point or thermal part, and no spin–orbit coupling. The cell is neutral, and the surface has no defects but those named."}, "known_errors": ["No measurement on a strained, capped, alloyed or partly covered metal was compared. Against 87 measured barriers on flat faces, mostly of metals, r²SCAN+rVV10's median error is 26% (0.08 eV), more often too high than too low, which misses our mark of 20%. Between cases that share an adatom or a substrate and differ by over 0.1 eV, it has the right order in 169 of 186 pairs, with a mean error of 47% of the mean difference. The measurements have errors too, and those of different laboratories sometimes differ severalfold. On the 67 that all three have, the median errors are 25% in r²SCAN+rVV10, 26% in PBEsol and 19% in RPBE.", "Against 26 measured adsorption energies of metal atoms, nearly all on metals, r²SCAN+rVV10's median error is 26% (0.53 eV; always guessing the measured median gives 15%), and it binds too strongly in 21. That misses our mark of 10%.", "A harder search from other starts, begun on another potential, was made for 24 random cases of this sort. It changed none of 31 barriers by over 0.03 eV, and 2 more had a value in only one of the searches. Rearranged structures are only met by chance, and it met one over 0.1 eV below the usual search's lowest in 1 of those cases. In one its lowest site was 1.6 eV (20%) higher.", "In 15 random cases on flat metals, two more layers with a finer k-mesh and more vacuum changed barriers by a mean of 0.01 eV (2% of their mean size) and at most 0.03 eV, and adsorption energies by a mean of 0.04 eV (1% or less of their mean size) and at most 0.14 eV. In 1 case the larger cell gave no barrier. In one more the two cells' lowest sites were unlike structures, 2.8 eV apart.", "In 11 random cases on flat metals, a wider cell changed barriers by a mean of 0.01 eV (3% of their mean size) and at most 0.07 eV, and adsorption energies by a mean of 0.04 eV (1% of their mean size) and at most 0.11 eV. In one more the two cells' lowest sites were unlike structures, 1.1 eV apart."], "meanings": "An adsorption energy is from the clean slab and the free atom, and is negative where the atom binds. A barrier for hopping is the highest saddle on the lowest route that was found from the adatom's lowest site to a copy of it, less that site's energy. A structure counts as rearranged, and not as a site, if an atom of the slab has left its place, or if the adatom lies over 2 Å below where it would touch the slab from above (by covalent radii). In an exchange the adatom takes a surface atom's place, and that atom becomes the adatom. Its barrier also counts from the lowest site.", "doubts": ["Some of these results are doubtful; see the notes after them."], "energies_eV": {"barrier for hopping, in the easiest direction": {"PBEsol": 1.68, "r²SCAN+rVV10": 0.493, "RPBE": 1.066}, "barrier for exchange with a surface atom": {"PBEsol": 0.502, "r²SCAN+rVV10": 0.902, "RPBE": 0.446}, "adsorption energy": {"PBEsol": -4.373, "r²SCAN+rVV10": -2.846, "RPBE": -2.871}}, "agreement_between_methods": ["The barrier for hopping spans 1.187 eV among these 3 methods, or 110% of their mean size.", "The adsorption energy spans 1.527 eV among these 3 methods, or 45% of their mean size.", "Of the easiest hop and exchange, the easiest hop is lower in r²SCAN+rVV10, while exchange is lower in PBEsol and RPBE.", "They agree on the sign of each energy that more than one of them gives."], "rates_per_second": {"about": "At 25, 100, 250 and 400 °C, for crossing one copy of that saddle from the site that its barrier counts from, by transition-state theory with no tunnelling or recrossing. Every method takes PBEsol's prefactors, which treat the adatom alone, on a held slab, as a quantum harmonic oscillator. The prefactors haven't been checked against measurements, and an error of 0.1 eV in a barrier changes a rate 49-fold at 25 °C and 5.6-fold at 400 °C.", "hopping, in the easiest direction": {"prefactor": "6.7e12, 6.6e12, 6.5e12, 6.5e12 (from vibrations of 3.7, 4.0 and 6.3 THz at the site, and 3.2 and 4.5 THz across the saddle)", "PBEsol": "2.7e-16, 1.4e-10, 4.3e-4, 1.7e0", "r²SCAN+rVV10": "3.1e4, 1.5e6, 1.2e8, 1.3e9", "RPBE": "6.4e-6, 2.7e-2, 3.5e2, 6.8e4", "fastest_over_slowest": "1.2e20, 1.1e16, 2.7e11, 7.7e8"}, "exchange with a surface atom": {"prefactor": "6.7e12, 6.6e12, 6.5e12, 6.5e12 (assumed to be that for hopping in the easiest direction, so these rates may be tenfold off or more)", "PBEsol": "2.2e4, 1.1e6, 9.5e7, 1.1e9", "r²SCAN+rVV10": "3.8e-3, 4.3e0, 1.3e4, 1.1e6", "RPBE": "1.9e5, 6.3e6, 3.3e8, 3.0e9", "fastest_over_slowest": "5.1e7, 1.4e6, 2.5e4, 2.6e3"}}, "routes_in_PBEsol": {"barrier for hopping, in the easiest direction": "Routes of this height span the whole plane. On the corrected potential one of them has 4 moves, of 1.9, 1.9, 3.1 and 3.1 Å, and advances by (5.0, 5.0) Å.", "barrier for exchange with a surface atom": "On the corrected potential the Co atom that is pushed out ends 2.1 Å from where the adatom was."}, "sites_and_saddles_in_PBEsol": {"lowest site": {"place": "0.4 Å from a fourfold hollow", "nearest_neighbours_A": "1 Co at 2.05, 2 Cu at 2.43", "height_over_the_clean_slab's_outermost_atom_A": 1.45, "most_displaced_atom_of_the_slab": "Cu, by 0.15 Å", "adatom's_Bader_charge_e": 0.41, "adatom's_Hirshfeld_moment_muB_along_the_top_layer's": 1.19, "change_in_the_work_function_eV": -0.54, "atoms_around_the_adatom_A": "Mo 0.00 0.00 0.00; Co 0.99 0.99 -1.50; Cu 1.02 -1.69 -1.42; Cu -1.69 1.02 -1.42; Cu -1.55 -1.55 -1.36; Cu -0.30 -0.30 -3.16; Cu 3.44 0.97 -1.45; Cu 0.97 3.44 -1.45; Cu 2.22 -0.31 -3.20; Cu -0.31 2.22 -3.20; Cu 3.50 -1.56 -1.45; Cu -1.56 3.50 -1.45"}, "saddle of the hop": {"energy_over_the_lowest_site_eV": 1.68, "place": "a bridge", "nearest_neighbours_A": "1 Cu at 2.38, 1 Cu at 2.41", "height_over_the_clean_slab's_outermost_atom_A": 1.82, "most_displaced_atom_of_the_slab": "Cu, by 0.20 Å", "adatom's_Bader_charge_e": 0.37, "adatom's_Hirshfeld_moment_muB_along_the_top_layer's": 3.65, "change_in_the_work_function_eV": -0.55, "adatom's_rough_share_of_the_motion_along_the_path": 0.92, "atoms_around_the_adatom_A": "Mo 0.00 0.00 0.00; Cu -0.03 1.33 -1.97; Cu -0.04 -1.44 -1.93; Co 2.40 1.18 -1.80; Cu 2.42 -1.31 -1.73; Co -2.49 1.18 -1.80; Cu -2.51 -1.32 -1.74; Cu 1.23 -0.07 -3.59; Cu -1.32 -0.07 -3.58; Cu -0.04 3.75 -1.83"}, "saddle of the exchange": {"energy_over_the_lowest_site_eV": 0.502, "nearest_neighbours_A": "1 Co at 2.03, 1 Cu at 2.34", "height_over_the_clean_slab's_outermost_atom_A": 0.89, "most_displaced_atom_of_the_slab": "Cu, by 1.13 Å, with its neighbours 2 Co at 2.26, 1 Cu at 2.32, 1 Cu at 2.61, 1 Cu at 2.71 Å", "adatom's_Bader_charge_e": 0.46, "adatom's_Hirshfeld_moment_muB_along_the_top_layer's": -0.92, "change_in_the_work_function_eV": -0.23, "adatom's_rough_share_of_the_motion_along_the_path": 0.09, "atoms_around_the_adatom_A": "Mo 0.00 0.00 0.00; Co -1.83 0.03 -0.88; Cu 2.15 0.15 -0.92; Cu -0.94 -2.37 -0.81; Cu -0.89 2.49 -0.78; Cu 0.38 -1.10 -2.51; Cu 0.41 1.31 -2.49; Cu 1.62 -2.32 -0.80; Cu 1.66 2.58 -0.81; Cu -2.13 -1.16 -2.81; Cu -2.11 1.48 -2.69; Cu -3.79 0.85 -0.14; Cu -3.43 -1.94 -0.84; Cu 2.97 -1.21 -2.68"}, "end of the exchange": {"nearest_neighbours_A": "1 Co at 2.13, 2 Cu at 2.57, 1 Cu at 2.61", "height_over_the_clean_slab's_outermost_atom_A": 0.18, "most_displaced_atom_of_the_slab": "Co, by 2.27 Å, with its neighbours 1 Mo at 2.13 Å", "place": "in the place of the atom that it pushed out", "adatom's_Bader_charge_e": 0.55, "adatom's_Hirshfeld_moment_muB_along_the_top_layer's": 0.34, "change_in_the_work_function_eV": -0.16, "atoms_around_the_adatom_A": "Mo 0.00 0.00 0.00; Co -1.17 -1.17 1.33; Cu 2.56 -0.02 -0.19; Cu -0.02 2.57 -0.19; Cu -1.27 -1.27 -1.89; Cu 1.24 -1.28 -1.91; Cu -1.28 1.24 -1.91; Cu 1.26 1.26 -1.94; Cu -2.64 0.01 -0.13; Cu 0.01 -2.64 -0.13; Cu 2.48 2.48 -0.16; Cu 2.51 -2.52 -0.17; Cu -2.52 2.51 -0.17; Cu -2.54 -2.54 -0.13; Cu -0.01 -0.01 -3.70"}, "other site 1": {"energy_over_the_lowest_site_eV": 0.0, "place": "0.4 Å from a fourfold hollow", "nearest_neighbours_A": "1 Co at 2.05, 2 Cu at 2.43", "height_over_the_clean_slab's_outermost_atom_A": 1.45, "most_displaced_atom_of_the_slab": "Cu, by 0.15 Å", "adatom's_Bader_charge_e": 0.41, "adatom's_Hirshfeld_moment_muB_along_the_top_layer's": 1.19, "change_in_the_work_function_eV": -0.54, "atoms_around_the_adatom_A": "Mo 0.00 0.00 0.00; Co 0.99 0.99 -1.50; Cu 1.02 -1.69 -1.43; Cu -1.69 1.02 -1.43; Cu -1.55 -1.55 -1.36; Cu -0.30 -0.30 -3.16; Cu 3.44 0.97 -1.45; Cu 0.97 3.44 -1.45; Cu 2.22 -0.31 -3.20; Cu -0.31 2.22 -3.20; Cu 3.50 -1.56 -1.45; Cu -1.56 3.50 -1.45"}}, "clean_surface": {"work_function_eV": {"PBEsol": 4.7, "r²SCAN+rVV10": 4.6, "RPBE": 4.33}, "top_layer's_d_band_centre_from_the_Fermi_level_eV": {"PBEsol": {"Co": -1.08, "Cu": -2.32}}, "largest_Hirshfeld_moment_of_an_atom_muB": {"PBEsol": 1.63, "r²SCAN+rVV10": 1.94, "RPBE": 1.81}}, "free_atom": {"moment_muB": {"PBEsol": 6.0, "r²SCAN+rVV10": 6.0, "RPBE": 6.0}}, "notes_on_the_results": {"doubts": ["PBEsol converged on a lower saddle than the one given, which the search's last paths don't include, so it may have missed a lower route.", "The methods give the adatom unlike spins at its lowest site, with 1.2 μB in PBEsol, 3.7 μB in r²SCAN+rVV10 and 1.8 μB in RPBE."]}, "run_times": ["r²SCAN+rVV10 relaxation of a bulk metal in the DFT code (1 atoms): 8 s on 8 vCPUs (AMD EPYC).", "r²SCAN+rVV10 relaxation of a clean slab (80 atoms): 1,371 s on 16 vCPUs (AMD EPYC).", "PBEsol relaxation of a bulk metal in the DFT code (1 atoms): 7 s on 8 vCPUs (AMD EPYC).", "PBEsol relaxation of a clean slab, 2 runs (80 atoms): 58 to 667 s each on 16 vCPUs (AMD EPYC).", "search for sites and paths on the learned potential PET-OMat-S v1.0.0 (81 atoms): 720 s on 8 vCPUs (AMD EPYC).", "PBEsol single points that steer the search in the DFT code, 14 runs (81 atoms): 231 to 1,030 s each on 16 vCPUs (AMD EPYC, Intel Xeon).", "search for sites and paths on the learned potential PET-OMat-S v1.0.0, corrected to the DFT points so far, 9 runs (81 atoms): 151 to 438 s each on 8 vCPUs (AMD EPYC, Intel Xeon).", "PBEsol points that settle a minimum, and its search for lower states, in the DFT code, 4 runs (81 atoms): 957 to 2,700 s each on 16 vCPUs (AMD EPYC, Intel Xeon).", "PBEsol points that settle a saddle, and its search for lower states, in the DFT code, 6 runs (81 atoms): 1,075 to 5,466 s each on 16 vCPUs (AMD EPYC, AMD EPYC 9755, Intel Xeon).", "PBEsol single point of a clean slab, with the search for lower states, in the DFT code (80 atoms): 633 s on 16 vCPUs (AMD EPYC).", "PBEsol states of a free atom in the DFT code (1 atoms): 10 s on 8 vCPUs (AMD EPYC).", "PBEsol single points for the adatom's vibrations in the DFT code, 2 runs (81 atoms): 347 to 587 s each on 16 vCPUs (AMD EPYC, Intel Xeon).", "r²SCAN+rVV10 single point of a clean slab, with the search for lower states, in the DFT code (80 atoms): 1,351 s on 16 vCPUs (AMD EPYC).", "r²SCAN+rVV10 states of a free atom in the DFT code (1 atoms): 32 s on 8 vCPUs (AMD EPYC).", "r²SCAN+rVV10 points that settle a minimum, and its search for lower states, in the DFT code, 2 runs (81 atoms): 4,639 to 4,861 s each on 16 vCPUs (AMD EPYC).", "r²SCAN+rVV10 points that settle a saddle, and its search for lower states, in the DFT code, 2 runs (81 atoms): 2,627 to 7,520 s each on 16 vCPUs (AMD EPYC, Intel Xeon 6975P-C).", "RPBE relaxation of a bulk metal in the DFT code (1 atoms): 6 s on 8 vCPUs (AMD EPYC).", "RPBE relaxation of a clean slab, 2 runs (80 atoms): 43 to 813 s each on 16 vCPUs (AMD EPYC).", "RPBE single point of a clean slab, with the search for lower states, in the DFT code (80 atoms): 840 s on 16 vCPUs (AMD EPYC).", "RPBE states of a free atom in the DFT code (1 atoms): 9 s on 8 vCPUs (AMD EPYC).", "RPBE points that settle a minimum, and its search for lower states, in the DFT code, 2 runs (81 atoms): 1,432 to 2,740 s each on 16 vCPUs (AMD EPYC 9755, Intel Xeon 6975P-C).", "RPBE points that settle a saddle, and its search for lower states, in the DFT code, 2 runs (81 atoms): 1,551 to 1,905 s each on 16 vCPUs (AMD EPYC, Intel Xeon 6975P-C).", "PBEsol single points that steer the search in the DFT code (81 atoms): 29 s on one H100.", "PBEsol points that settle a minimum, and its search for lower states, in the DFT code (81 atoms): 63 s on one H100.", "PBEsol points that settle a saddle, and its search for lower states, in the DFT code (81 atoms): 109 s on one H100.", "r²SCAN+rVV10 points that settle a saddle, and its search for lower states, in the DFT code (81 atoms): 286 s on one H100.", "RPBE points that settle a saddle, and its search for lower states, in the DFT code (81 atoms): 171 s on one H100."]}